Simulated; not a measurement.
{"formula": "MgRh", "space_group": "C2/m", "property": "Bader charges", "method": {"name": "r²SCAN, with Bader's analysis of the density", "program": "our DFT code", "known_error": "In our tests on over 100 crystals, our DFT code's and VASP's mean charges of an element differed by 0.01 e in the median, and by about 0.3 e at most, in perchlorates, where our DFT code's match a calculation with all the electrons."}, "notes": ["A Bader charge is not an oxidation state: in a salt it's usually smaller, and in an alloy it also counts how the atoms share the space.", "Our own script averages the atoms' charges, and gives any maximum of the density on a bond between two like atoms of a non-metal or metalloid to those atoms.", "Electrons between the atoms, as in an electride, count as an atom's unless the density has a maximum there."], "structure": {"cell": {"a": 9.828, "b": 2.906, "c": 4.573, "beta": 111.07}, "sites": [["Mg", "4i", 0.1097, 0, 0.3072], ["Rh", "4i", 0.3602, 0, 0.1835]], "relaxed_in": "r²SCAN", "starting_structure": "a calculated one from the Alexandria database"}, "values": {"mean_charges_e": {"Mg": 1.56, "Rh": -1.56}, "mean_basin_volumes_Å3": {"Mg": 5.5, "Rh": 24.9}}, "ground_state": {"method": "r²SCAN", "program": "our DFT code", "energy_above_hull_meV_per_atom": 52, "magnetic_order": "none"}, "notes_on_the_results": {"notes": ["The remaining notes are on the crystal's structure and ground state.", "The crystal lies 52 meV per atom above another structure of this formula, a measured one (COD 1539836) in space group Pm-3m."]}, "run_times": {"this_property": ["Our DFT code, r²SCAN single point with Bader charges (4 atoms, 3,456 k-points): 18 s on 16 vCPUs (Intel Xeon)."]}}